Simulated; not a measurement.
{"formula": "ZrTi2Co2", "space_group": "Cmc2_1", "property": "optical response and colour of a metal", "method": {"name": "r²SCAN", "program": "dft", "known_error": "In our tests on 21 metals, its reflectance near 633 nm missed the measured one by 4 percentage points in the median, but by 19 to 28 in copper, TiN and AuAl₂, and in an earlier test by 38 in VN."}, "notes": ["The spectrum is that of independent particles, without local fields or spin–orbit coupling. The free electrons' damping isn't calculated, but taken as 0.1 eV. The transitions between bands are smeared by 0.1 eV, and their lifetimes, which would smooth peaks and dips, are left out.", "A reflectance is a flat surface's at normal incidence, and the colour is that of its mirror reflection in daylight. They and ε are means over polarisations. The film is free-standing and has that mean ε, and the sunlight is AM1.5G. The sphere is far smaller than the wavelength, and a value for a range is a mean over photon energy. The dip is the lowest clear local minimum from 390 to 750 nm, and its place is only rough.", "The lowest plasmon is taken as the first energy at which ε₁ rises through zero with an ε₂ under 2, or under 5 if that zero is sharp. The strongest peak of energy loss can lie far higher. Over 8 eV ε₁ often grazes zero, so the plasmon can be many eV wide, and another zero could have counted. Its energy hasn't been tested against measurement.", "The remaining notes are on the crystal's structure and ground state.", "r²SCAN puts the magnetic metals Cr, Fe and Co too low in energy beside many of their compounds, so one that has been made can seem unstable, most of all where that element is among its competing phases."], "structure": {"cell": {"a": 3.258, "b": 11.886, "c": 8.056}, "sites": [["Zr", "4a", 0, 0.0929, 0], ["Ti", "4a", 0, 0.1856, 0.3784], ["Ti", "4a", 0, 0.3889, 0.1574], ["Co", "4a", 0, 0.2552, 0.6763], ["Co", "4a", 0, 0.4556, 0.8322]], "relaxed_in": "r²SCAN", "starting_structure": "a calculated one from the Alexandria database"}, "values": {"unscreened_plasma_energy_of_free_electrons_eV": 2.32, "least_unscreened_plasma_energy_over_polarisations_eV": 1.9, "polarisation_of_plasmon_and_onset": "along a", "lowest_plasmon_eV": 15.87, "interband_onset_eV": null, "reflectance_percent": {"450 nm": 54, "550 nm": 54, "633 nm": 55, "650 nm": 54}, "permittivity_at_633_nm": {"ε1": 7.1, "ε2": 26}, "dip_in_reflectance": {"wavelength_nm": 570, "reflectance_percent": 54}, "interband_ε2": {"0.5 eV": 70, "0.75 eV": 50, "1 eV": 40, "1.25 eV": 28, "1.5 eV": 27, "2 eV": 25, "3 eV": 23, "5 eV": 9.8}, "colour_CIELAB": {"L*": 78, "a*": 0, "b*": -1, "C*": 1}, "sunlight_absorbed_by_an_opaque_piece_percent": 43, "daylight_through_a_10_nm_film_percent": 17, "width_of_hyperbolic_range_eV": 0.0, "absorption_of_a_small_sphere_in_water_um2_per_um3": {"400 to 700 nm": 9.9, "700 to 1350 nm": 4.2}, "mean_interband_ε2_from_800_to_2500_nm": 41}, "ground_state": {"method": "r²SCAN", "program": "dft", "energy_above_hull_meV_per_atom": 180, "magnetic_order": "none"}, "notes_on_the_results": {"notes": ["The free electrons' plasma energy is 2.32 eV (3.0 along a, 1.9 along b and 1.9 along c). The plasmon is given for light polarised along a, where the crystal conducts best. That polarisation's ε₁ first rises through zero at 0.48 eV, but with an ε₂ of 72 that is too damped to count as a plasmon. The lowest zero that is sharp, or has little loss, is the plasmon at 15.87 eV.", "For light polarised along a, the ε₂ of the transitions between bands is already over 1 at 0.3 eV, the lowest energy that is looked at, so no onset is given. A clear window, in which it stays under 1 just above the plasmon, is looked for only where the plasmon lies under 5 eV.", "At 633 nm, depending on the polarisation, it reflects 56% along a, 54% along b and 54% along c, a contrast of 2 points.", "The absorption of a small sphere of it in water has no strong, clear peak between 0.5 and 5 eV, but rises to 49 μm² per μm³ by 5 eV. The sphere's plasmon needs ε₁ near −3.5 and a small ε₂.", "From 2.93 eV to 3.42 eV, ε₁ is negative for one polarisation and positive for another, and that is the widest of several such stretches. But to count as hyperbolic it has to be larger in size than ε₂ in both, and no such range is 0.05 eV wide. Within that stretch it comes nearest at 3.12 eV, where ε is 3.0 + 20i along a, −3.9 + 24i along b and −2.5 + 19i along c."]}, "run_times": {"this_property": ["r²SCAN single point with independent-particle optics (10 atoms, 432 k-points, 216-point k-mesh for the optics, 170 bands, k·p interpolation between the k-points): 4.5 min on 4 vCPUs (Intel Xeon)."]}}